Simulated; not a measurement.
{"formula": "TlTbS2", "space_group": "R-3m", "property": "band gap under pressure", "method": {"name": "r²SCAN+rVV10, from cells of slightly less and more volume with the shape and atoms relaxed, at 0 K", "program": "our DFT code", "known_error": "In our tests of r²SCAN on nine mostly stiff crystals without moments, the gap's dE/d ln V was on average 1.0 eV from the measured one and its dE/dP 7 meV per GPa, though a soft crystal's error per GPa can be many times that; none of those tests used our PAW files with 4f in the core."}, "notes": ["With 4f held in the core, the band edges are those of the other electrons, and the real crystal may have a 4f level between them.", "The slopes leave out spin–orbit coupling, which can change them.", "The remaining notes are on the crystal's structure and ground state.", "Tb is calculated as trivalent, with its 4f electrons held in the core, so their moment and levels are left out. Its PAW file is pslibrary's, regenerated with an added f projector that was set by agreement with VASP.", "The gap in r²SCAN+rVV10 is typically 20 to 30% too narrow, by our tests.", "With spin–orbit coupling a gap in r²SCAN+rVV10 is usually too narrow, so it needn't be nearer the real one than the gap without.", "The ground state's values with spin–orbit coupling are our DFT code's without it, plus the changes that VASP finds in r²SCAN, since our DFT code can't add it with our PAW files that hold 4f electrons in the core."], "caution": "Some of these results are doubtful; see the notes after them.", "values": {"gap_slope_with_pressure_meV_per_GPa": null, "gap_slope_with_log_volume_eV": null, "least_direct_gap_slope_with_log_volume_eV": 4.79, "hydrostatic_bulk_modulus_GPa": 52.7}, "structure": {"cell": {"a": 4.006, "c": 22.365}, "sites": [["Tl", "3a", 0, 0, 0], ["Tb", "3b", 0, 0, 0.5], ["S", "6c", 0, 0, 0.2337]], "relaxed_in": "r²SCAN+rVV10", "starting_structure": "a calculated one from the Materials Project"}, "ground_state": {"method": "r²SCAN+rVV10", "program": "our DFT code", "energy_above_hull_meV_per_atom": 0, "band_gap_eV": 1.78, "band_gap_with_spin_orbit_eV": 1.67, "magnetic_order_without_4f_moments": "none"}, "notes_on_the_results": {"notes": ["With 2% less and more volume (steps of 0.02 in ln V), and the shape and atoms relaxed, the pressure changes by +1.10 and −1.01 GPa, which is a bulk modulus of 52.7 GPa. Each 1% of volume changes a by 0.33% and c by 0.33%.", "The r²SCAN+rVV10 gap changes by −50 meV when squeezed and by +15 meV when stretched. Those make no single slope. The squeezed side alone gives a dE/d ln V of 2.49 eV and the stretched side 0.74, and neither counts as a result.", "The least direct gap changes by −99 meV when squeezed and by +92 meV when stretched, so its dE/d ln V is 4.79 eV and its dE/dP is −90.9 meV per GPa.", "The remaining notes are on the crystal's structure and ground state.", "The ground state's band edges weren't searched for again with spin–orbit coupling, so its gap with that may be too wide."]}, "run_times": {"this_property": ["Our DFT code, r²SCAN+rVV10 relaxation in a fixed cell, 5 runs (4 atoms, 400 k-points): from 9 s (1 step) to 15 s (3 steps) on 4 vCPUs (AMD EPYC), summing to 63 s.", "Our DFT code, r²SCAN+rVV10 single point with band energies, 3 runs (4 atoms, 100 k-points): from 7 s (bands at 47 k-points) to 8 s (bands at 40 k-points) on 4 vCPUs (AMD EPYC), summing to 23 s.", "Together these used 5.7 vCPU-minutes."]}}